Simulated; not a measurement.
{"formula": "SrGaTeO5", "space_group": "C2/c", "property": "Bader charges", "method": {"name": "r²SCAN, with Bader's analysis of the density", "program": "our DFT code", "known_error": "In our tests on over 100 crystals, our DFT code's and VASP's mean charges of an element differed by 0.01 e in the median, and by about 0.3 e at most, in perchlorates, where our DFT code's match a calculation with all the electrons."}, "notes": ["Sites are numbered by element in the order of the structure's list, and are given only where an element's atoms differ by 0.05 e or more.", "A Bader charge is not an oxidation state: in a salt it's usually smaller, and in an alloy it also counts how the atoms share the space.", "Our own script averages the atoms' charges, and gives any maximum of the density on a bond between two like atoms of a non-metal or metalloid to those atoms.", "Electrons between the atoms, as in an electride, count as an atom's unless the density has a maximum there.", "The values leave out spin–orbit coupling."], "caution": "The crystal's structure or ground state is in some doubt; see the notes after the results.", "structure": {"cell": {"a": 6.968, "b": 9.372, "c": 7.594, "beta": 114.24}, "sites": [["Sr", "4e", 0, 0.3333, 0.25], ["Ga", "4e", 0, 0.6873, 0.25], ["Te", "4a", 0, 0, 0], ["O", "4e", 0, 0.0645, 0.25], ["O", "8f", 0.1003, 0.204, 0.6021], ["O", "8f", 0.1925, 0.4405, 0.9185]], "relaxed_in": "r²SCAN", "starting_structure": "a calculated one from the Alexandria database"}, "values": {"mean_charges_e": {"Sr": 1.67, "Ga": 1.91, "Te": 2.9, "O": -1.3}, "charges_of_unlike_sites_e": {"O1": -1.24, "O2": -1.31, "O3": -1.31}, "mean_basin_volumes_Å3": {"Sr": 17.1, "Ga": 9.3, "Te": 10.8, "O": 15.2}}, "ground_state": {"method": "r²SCAN", "program": "our DFT code", "energy_above_hull_meV_per_atom": 115, "magnetic_order": "none"}, "notes_on_the_results": {"notes": ["The remaining notes are on the crystal's structure and ground state.", "By the formula's charges, its Te has a partly filled s shell, so in the real crystal those ions may split into two valences and open a gap. In our tests BaBiO₃, SrBiO₃ and BiO₂ were metals with one Bi site, but had gaps in lower forms with two."]}, "run_times": {"this_property": ["Our DFT code, r²SCAN single point with Bader charges (16 atoms, 420 k-points): 16 s on 16 vCPUs (AMD EPYC)."]}}